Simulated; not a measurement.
{"formula": "NbV2Pd8", "space_group": "C2/m", "property": "relaxed structure and formation energy", "method": {"name": "r²SCAN", "program": "dft", "known_error": "On magnetic metals in our tests, it missed measured formation enthalpies by 0.08 eV per atom and volumes by 2% on average. Its competing phases and elements may have used any of our builds. Put on one zero, their energies agreed within 0.13 meV per atom in nine of ten, but about one magnetic run in fifty ended in another state."}, "notes": ["A learned potential took the relaxation's first steps, and DFT finished it. No distortion of lower symmetry was looked for, except any that an order of spins or orbitals brings, so the crystal may be unstable against one.", "The hull is built from a list of measured and predicted phases of these elements, in the same method. Most of those were relaxed by a learned potential and then loosely by DFT, which in a few left the potential's cell as it was.", "In our tests the cohesive energies of 22 transition metals missed by 0.4 eV per atom on average, and a compound carries its elements' errors in proportion.", "The states at the Fermi level are averaged over about 0.1 eV.", "A label such as Pd1 counts that element's sites, in the structure's order.", "The formation energy is relative to bcc Nb, bcc V and fcc Pd (ferromagnetic in r²SCAN, unlike the real metal; the moments lower that metal by about 10 meV per Pd atom).", "Our list of phases has no other structure of this formula, so none was compared.", "r²SCAN can give a metal moments that are too large, or that the real one lacks, and can choose the wrong order."], "caution": "Some of these results are doubtful; see the notes after them.", "structure": {"cell": {"a": 14.042, "b": 3.912, "c": 6.23, "beta": 106.85}, "sites": [["Nb", "2a", 0, 0, 0], ["V", "4i", 0.2782, 0, 0.3571], ["Pd", "4i", 0.0991, 0, 0.4539], ["Pd", "4i", 0.1815, 0, 0.9167], ["Pd", "4i", 0.3598, 0, 0.809], ["Pd", "4i", 0.4555, 0, 0.2694]], "relaxed_in": "r²SCAN", "before_relaxation": {"source": "a calculated one from the Alexandria database", "space_group": "C2/m", "cell": {"a": 14.075, "b": 3.946, "c": 6.285, "beta": 107.27}, "sites": [["Nb", "2a", 0, 0, 0], ["V", "4i", 0.2782, 0, 0.3558], ["Pd", "4i", 0.1017, 0, 0.4554], ["Pd", "4i", 0.182, 0, 0.9164], ["Pd", "4i", 0.3576, 0, 0.8035], ["Pd", "4i", 0.4552, 0, 0.269]]}}, "values": {"formation_energy_eV_per_atom": -0.315, "energy_above_hull_meV_per_atom": 34, "cohesive_energy_eV_per_atom": 4.73, "band_gap_eV": 0.0, "states_at_fermi_level_per_eV_per_atom": 0.75, "unenhanced_sommerfeld_coefficient_mJ_per_K2_per_mol_of_atoms": 1.77, "density_g_per_cm3": 10.61, "volume_Å3_per_atom": 14.89, "magnetic_order": "antiferromagnetic", "kind_of_order_is_decided_in_this_method": true, "net_moment_μB_per_formula_unit": 0.0, "dimensions_of_bonding": 3, "is_polar": false, "nearest_neighbours_Å": {"V–Pd": 2.65, "Nb–Pd": 2.74}, "neighbours": {"Nb": "12 Pd at 2.74 to 2.79 Å [cuboctahedron]", "V": "10 Pd at 2.65 to 2.76 Å and 2 V at 2.91 Å [cuboctahedron]", "Pd1": "3 V (2 at 2.65 and 1 at 2.75 Å), 8 Pd at 2.72 to 3.00 Å and 1 Nb at 2.77 Å [cuboctahedron]", "Pd2": "3 V (1 at 2.69 and 2 at 2.76 Å), 8 Pd at 2.73 to 2.78 Å and 1 Nb at 2.74 Å [cuboctahedron]", "Pd3": "3 V (1 at 2.71 and 2 at 2.74 Å), 7 Pd at 2.72 to 2.79 Å and 2 Nb at 2.79 Å [cuboctahedron]", "Pd4": "1 V at 2.70 Å, 9 Pd at 2.75 to 2.86 Å and 2 Nb at 2.76 Å [cuboctahedron]"}, "shortest_distances_of_other_pairs_Å": {"Nb–V": 3.89, "Nb–Nb": 3.91}, "lowest_mixture_of_other_formulas": [{"formula": "VPd2", "space_group": "Immm", "share_of_atoms": 0.545, "formation_energy_eV_per_atom": -0.314, "structure_is_from": "the Materials Project"}, {"formula": "NbPd5", "space_group": "Cmmm", "share_of_atoms": 0.273, "formation_energy_eV_per_atom": -0.357, "structure_is_from": "Alexandria"}, {"formula": "NbPd3", "space_group": "Pmmn", "share_of_atoms": 0.182, "formation_energy_eV_per_atom": -0.442, "structure_is_from": "the Materials Project"}], "energy_above_that_mixture_meV_per_atom": 34}, "notes_on_the_results": {"notes": ["A non-collinear magnetic order, of which none was calculated, is likely to be lower.", "In its magnetic order, a distortion shifts atoms by up to 0.02 Å, which is averaged out in the structure that is given."]}, "run_times": {"relaxation_and_ground_state": ["The learned potential PET-OMat, first guess at the structure, which DFT may not use (11 atoms): 9 s on 4 vCPUs (AMD EPYC).", "r²SCAN single point, 2 runs (11 atoms): 15 s (200 k-points, light settings) and 17 s (72 k-points, spin-polarised) on 4 vCPUs (AMD EPYC).", "r²SCAN single point, 20 runs (spin-polarised): from 9 s (11 atoms, 240 k-points, light settings) to 78 s (22 atoms, 320 k-points) on 16 vCPUs, summing to 9.0 min.", "r²SCAN relaxation, 2 runs (spin-polarised, 6 steps): 23 s (11 atoms, 240 k-points) and 75 s (22 atoms, 5×5×5 k-mesh) on 16 vCPUs (AMD EPYC).", "r²SCAN single point with band energies, 2 runs (22 atoms, 320 k-points, spin-polarised): 2.3 min (bands at 211 k-points) and 2.3 min (bands at 210 k-points) on 16 vCPUs (AMD EPYC).", "Together these used 4.1 vCPU-hours."]}}